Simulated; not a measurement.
{"formula": "K2VSeS2", "space_group": "P-1", "property": "electric field gradients and quadrupole couplings", "method": {"name": "r²SCAN+rVV10", "program": "dft", "known_error": "In our tests on 74 crystals, 83 quadrupole couplings of various elements lay typically 10% from the measured ones, and within 25% four times in five, though small ones can be far off."}, "notes": ["The gradients are for atoms at rest. Vzz is the tensor's principal value of largest size. A coupling is the size of eQVzz/h, for the isotope's tabulated quadrupole moment Q (Stone, IAEA, INDC(NDS)-0833, 2021). A site's number counts its element's sites in the structure's order."], "caution": "Some of these results are doubtful; see the notes after them.", "structure": {"cell": {"a": 6.761, "b": 7.198, "c": 8.293, "alpha": 74.04, "beta": 67.88, "gamma": 64.71}, "sites": [["K", "2i", 0.0823, 0.1987, 0.1417], ["K", "2i", 0.311, 0.5818, 0.3238], ["V", "2i", 0.3815, 0.0524, 0.6664], ["Se", "2i", 0.39, 0.8109, 0.9099], ["S", "2i", 0.1789, 0.365, 0.7239], ["S", "2i", 0.2632, 0.9674, 0.4897]], "relaxed_in": "r²SCAN+rVV10", "starting_structure": "a guess, made by putting other elements into another crystal's structure, and relaxing or resizing it with learned potentials"}, "values": {"sites": {"K1": {"Vzz_1e21_V_per_m2": 0.91, "asymmetry": 0.72, "isotope": "39K", "quadrupole_coupling_size_MHz": 1.33, "highest_NQR_line_MHz": 0.72}, "K2": {"Vzz_1e21_V_per_m2": -0.83, "asymmetry": 0.82, "isotope": "39K", "quadrupole_coupling_size_MHz": 1.21, "highest_NQR_line_MHz": 0.672}, "V": {"Vzz_1e21_V_per_m2": 6.05, "asymmetry": 0.48, "Vzz_axis": "at 37° to its shortest bond (to S)", "isotope": "51V", "quadrupole_coupling_size_MHz": 7.61, "highest_NQR_line_MHz": 1.59}, "Se": {"Vzz_1e21_V_per_m2": -3.4, "asymmetry": 0.61}, "S1": {"Vzz_1e21_V_per_m2": 1.59, "asymmetry": 0.5, "isotope": "33S", "quadrupole_coupling_size_MHz": 2.67, "highest_NQR_line_MHz": 1.39}, "S2": {"Vzz_1e21_V_per_m2": -1.96, "asymmetry": 0.61, "isotope": "33S", "quadrupole_coupling_size_MHz": 3.29, "highest_NQR_line_MHz": 1.74}}}, "ground_state": {"method": "r²SCAN+rVV10", "program": "dft", "energy_above_hull_meV_per_atom": 5, "magnetic_order": "none"}, "notes_on_the_results": {"notes": ["By Löwdin's projections, V's d orbitals hold 3.79 electrons, and dxy + dx²−y² − (dxz + dyz)/2 − dz² is +0.46, with z along the axis of Vzz. These counts move charge from anions to cations, so they compare only between sites with like neighbours, and to about 0.03 electron. A positive imbalance makes Vzz more positive, but uneven p orbitals, which aren't counted, often outweigh it.", "Where the asymmetry is near 1, Vzz's sign and axis say little.", "The remaining notes are on the crystal's structure and ground state.", "At its size, the gap in r²SCAN+rVV10 is typically 20 to 40% too narrow, by our tests, and can be under half the real one."]}, "run_times": {"this_property": ["r²SCAN+rVV10 single point with electric field gradients (12 atoms, 120 k-points): 15 s on 16 vCPUs (Intel Xeon).", "r²SCAN+rVV10 single point (12 atoms, 120 k-points): 24 s on 16 vCPUs (Intel Xeon).", "Together these used 10 vCPU-minutes."]}}